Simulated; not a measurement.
{"formula": "TiWMnFe", "space_group": "F-43m", "property": "relaxed structure and formation energy", "method": {"name": "r²SCAN", "program": "dft", "known_error": "On magnetic metals in our tests, it missed measured formation enthalpies by 0.08 eV per atom and volumes by 2% on average. Its competing phases and elements may have used any of our builds. Put on one zero, their energies agreed within 0.13 meV per atom in nine of ten, but about one magnetic run in fifty ended in another state."}, "notes": ["A learned potential took the relaxation's first steps, and DFT finished it. No distortion of lower symmetry was looked for, except any that an order of spins or orbitals brings, so the crystal may be unstable against one.", "The values with spin–orbit coupling rest on a further run, with no atom moved and the spins started along c. All the others leave it out.", "The hull is built from a list of measured and predicted phases of these elements, in the same method. Most of those were relaxed by a learned potential and then loosely by DFT, which in a few left the potential's cell as it was.", "In our tests the cohesive energies of 22 transition metals missed by 0.4 eV per atom on average, and a compound carries its elements' errors in proportion.", "The states at the Fermi level are averaged over about 0.1 eV.", "Our list of phases has no other structure of this formula, so none was compared.", "r²SCAN puts the magnetic metals Cr, Fe and Co too low in energy beside many of their compounds, so one that has been made can seem unstable, most of all where that element is among its competing phases. In our tests, the formation energies of CoSb, Co₂P, Zr₂Co, HfCo₂, FeGe, FeSi and Cr₃Si lay about 0.1 to 0.2 eV per atom above measured ones, but those of Pt's alloys with Cr or Fe (CrPt₃, FePt, FePt₃ and Fe₃Pt) lay about as far below.", "r²SCAN can give a metal moments that are too large, or that the real one lacks, and can choose the wrong order."], "structure": {"cell": {"a": 5.946}, "sites": [["Ti", "4a", 0, 0, 0], ["W", "4b", 0.5, 0.5, 0.5], ["Mn", "4c", 0.25, 0.25, 0.25], ["Fe", "4d", 0.75, 0.75, 0.75]], "relaxed_in": "r²SCAN", "before_relaxation": {"source": "a calculated one from the Alexandria database", "space_group": "F-43m", "cell": {"a": 5.961}, "sites": [["Ti", "4a", 0, 0, 0], ["W", "4b", 0.5, 0.5, 0.5], ["Mn", "4c", 0.25, 0.25, 0.25], ["Fe", "4d", 0.75, 0.75, 0.75]]}}, "values": {"formation_energy_eV_per_atom": -0.005, "energy_above_hull_meV_per_atom": 124, "cohesive_energy_eV_per_atom": 5.14, "band_gap_eV": 0.0, "states_at_fermi_level_per_eV_per_atom": 0.59, "unenhanced_sommerfeld_coefficient_mJ_per_K2_per_mol_of_atoms": 1.38, "density_g_per_cm3": 10.82, "volume_Å3_per_atom": 13.14, "magnetic_order": "antiferromagnetic", "kind_of_order_is_decided_in_this_method": true, "net_moment_μB_per_formula_unit": 0.0, "formation_energy_with_spin_orbit_eV_per_atom": 0.0, "band_gap_with_spin_orbit_eV": 0.0, "states_at_fermi_level_with_spin_orbit_per_eV_per_atom": 0.6, "dimensions_of_bonding": 3, "is_polar": false, "nearest_neighbours_Å": {"Ti–Fe": 2.57, "Ti–Mn": 2.57, "W–Mn": 2.57}, "neighbours": {"Ti": "4 Mn at 2.57 Å, 4 Fe at 2.57 Å and 6 W at 2.97 Å", "W": "4 Mn at 2.57 Å, 4 Fe at 2.57 Å and 6 Ti at 2.97 Å", "Mn": "4 Ti at 2.57 Å, 4 W at 2.57 Å and 6 Fe at 2.97 Å", "Fe": "4 Ti at 2.57 Å, 4 W at 2.57 Å and 6 Mn at 2.97 Å"}, "lowest_mixture_of_other_formulas": [{"formula": "TiFe2", "space_group": "Fd-3m", "share_of_atoms": 0.375, "formation_energy_eV_per_atom": -0.218, "structure_is_by_analogy": true}, {"formula": "TiW5", "space_group": "Cmmm", "share_of_atoms": 0.3, "formation_energy_eV_per_atom": -0.078, "structure_is_by_analogy": true}, {"formula": "TiMn2", "space_group": "Cmcm", "share_of_atoms": 0.225, "formation_energy_eV_per_atom": -0.107, "structure_is_from": "the Materials Project"}, {"formula": "Mn", "share_of_atoms": 0.1}], "energy_above_that_mixture_meV_per_atom": 124}, "notes_on_the_results": {"notes": ["The formation energy is relative to ω-Ti (lower in r²SCAN than its usual form), bcc W, antiferromagnetic δ-Mn (lower in r²SCAN than its usual form) and ferromagnetic bcc Fe.", "The TiFe₂ in the mixture lies 7 meV per atom below a measured form, which is in space group P6_3/mmc (COD 1539904)."]}, "run_times": {"relaxation_and_ground_state": ["The learned potential PET-OMat, first guess at the structure, which DFT may not use (4 atoms): 7 s on 4 vCPUs (AMD EPYC).", "r²SCAN single point, 14 runs: from 5 s (4 atoms, 6×6×6 k-mesh, spin-polarised) to 58 s (8 atoms, 810 k-points, spin-polarised) on 4 vCPUs, summing to 5.4 min.", "r²SCAN single point, 3 runs (spin-polarised): from 17 s (16 atoms, 256 k-points, light settings) to 41 s (8 atoms, 2,048 k-points) on 16 vCPUs (Intel Xeon), summing to 92 s.", "r²SCAN relaxation (4 atoms, 9×9×9 k-mesh, spin-polarised, 4 steps): 8 s on 4 vCPUs (AMD EPYC).", "r²SCAN relaxation, 3 runs (spin-polarised): from 13 s (8 atoms, 288 k-points, 6 steps) to 30 s (8 atoms, 2,048 k-points, 4 steps) on 16 vCPUs, summing to 59 s.", "r²SCAN single point, 2 runs (4 atoms, spin-polarised, light settings): 16 s (1,024 k-points) and 33 s (9×9×9 k-mesh) on 4 vCPUs.", "r²SCAN single point with band energies (8 atoms, 2,048 k-points, bands at 207 k-points, spin-polarised): 53 s on 16 vCPUs (Intel Xeon).", "r²SCAN single point with density of states (8 atoms, 245 k-points, 1,960-point k-mesh for the density of states, spin-polarised): 18 s on 16 vCPUs (Intel Xeon).", "r²SCAN+SOC single point with density of states (8 atoms, 245 k-points, 1,960-point k-mesh for the density of states): 59 s on 16 vCPUs (Intel Xeon).", "Together these used 1.7 vCPU-hours."]}}